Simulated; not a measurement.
{"formula": "CsLaCdTe3", "space_group": "Cmcm", "property": "Seebeck coefficient against doping and temperature", "of": {"carriers": "holes"}, "method": {"name": "Boltzmann equation at a constant relaxation time, on r²SCAN's bands with spin–orbit coupling and without rVV10", "program": "The DFT code and BoltzTraP2 26.3.1", "known_error": "In our only tests with gaps over 1 eV in r²SCAN, on three oxides and TiCoSb, whose gaps reach 2.2 eV, it fell short of all 14 measured coefficients, typically by a third. Our checks add no k-points between the lines that a note describes, so a value can occasionally be off by several times what they show, above all where many bands cross near an edge, as in a supercell."}, "notes": ["Each mass is that of one parabolic band with as many holes and the same conductivity or Seebeck coefficient.", "The values without an axis are for grains of all orientations side by side.", "While one sign of carrier conducts, the coefficient depends on how the relaxation time changes with energy, and not on its length. The second set of values has scattering in proportion to the density of states, which in doped crystals missed measurements by more, nearly always falling short, and sometimes had the wrong sign.", "The highest power factor is sought among the dopings of 10¹⁷ to 10²¹ per cm³ that give the coefficient the carriers' own sign, and leave the Fermi level within 0.5 eV of the gap.", "Doping only moves the Fermi level in the static crystal's bands, which is crude at 10²¹ per cm³. Phonon drag and polarons are left out, and whether the crystal can be so doped or so heated isn't calculated.", "The remaining notes are on the crystal's structure and ground state.", "The gap in r²SCAN+rVV10 is typically 20 to 30% too narrow, by our tests.", "With spin–orbit coupling a gap in r²SCAN+rVV10 is usually too narrow, so it needn't be nearer the real one than the gap without."], "values": {"net_doping_per_cm3": [1e+18, 1e+19, 1e+20, 1e+21], "seebeck_coefficient_microvolt_per_K": {"300 K": [481, 289, 136, 40], "600 K": [606, 410, 225, 80], "900 K": [671, 473, 280, 113]}, "seebeck_coefficient_with_scattering_by_density_of_states_microvolt_per_K": {"300 K": [394, 203, 55, 10], "600 K": [510, 314, 134, 27], "900 K": [582, 384, 195, 52]}, "seebeck_coefficient_by_axis_microvolt_per_K": {"a": {"300 K": [475, 283, 128, 44], "600 K": [601, 405, 222, 86], "900 K": [671, 474, 282, 120]}, "b": {"300 K": [489, 297, 145, 36], "600 K": [612, 415, 229, 67], "900 K": [667, 469, 275, 94]}, "c": {"300 K": [498, 308, 157, 35], "600 K": [620, 423, 234, 74], "900 K": [675, 477, 282, 106]}}, "conductivity_over_relaxation_time_1e18_per_ohm_m_s": {"300 K": [0.037, 0.36, 2.9, 17], "600 K": [0.026, 0.26, 2.3, 16], "900 K": [0.02, 0.2, 1.9, 14]}, "conductivity_over_relaxation_time_by_axis_1e18_per_ohm_m_s": {"a": {"300 K": [0.074, 0.72, 5.7, 31], "600 K": [0.05, 0.49, 4.4, 29], "900 K": [0.038, 0.37, 3.6, 27]}, "b": {"300 K": [0.02, 0.19, 1.7, 11], "600 K": [0.015, 0.15, 1.4, 9.3], "900 K": [0.012, 0.11, 1.1, 7.8]}, "c": {"300 K": [0.016, 0.15, 1.4, 9.2], "600 K": [0.013, 0.13, 1.2, 8.3], "900 K": [0.01, 0.1, 0.98, 7.3]}}, "undoped_seebeck_coefficient_microvolt_per_K": {"900 K": -147}, "undoped_seebeck_coefficient_with_scattering_by_density_of_states_microvolt_per_K": {"900 K": -174}, "undoped_seebeck_coefficient_by_axis_microvolt_per_K": {"a": {"900 K": -229}, "b": {"900 K": 552}, "c": {"900 K": -290}}, "undoped_conductivity_over_relaxation_time_1e18_per_ohm_m_s": {"900 K": 3.9e-05}, "undoped_conductivity_over_relaxation_time_by_axis_1e18_per_ohm_m_s": {"a": {"900 K": 8e-05}, "b": {"900 K": 1.4e-05}, "c": {"900 K": 2.3e-05}}, "undoped_carriers_of_each_sign_per_cm3": {"900 K": 870000000000000.0}, "fermi_level_below_the_valence_band_top_eV": {"300 K": [-0.08, -0.01, 0.07, 0.23], "600 K": [-0.23, -0.11, 0.02, 0.21], "900 K": [-0.41, -0.23, -0.05, 0.19]}, "conductivity_mass_in_electron_masses": {"300 K": [0.77, 0.79, 0.96, 1.6], "600 K": [1.1, 1.1, 1.2, 1.8], "900 K": [1.4, 1.4, 1.5, 2.0]}, "seebeck_mass_in_electron_masses": {"300 K": [0.91, 0.94, 1.1, 1.4], "600 K": [1.2, 1.2, 1.3, 1.4], "900 K": [1.3, 1.3, 1.3, 1.4]}, "highest_power_factor_over_relaxation_time_1e10_W_per_m_K2_s": {"300 K": 5.8, "600 K": 14, "900 K": 20}, "doping_at_that_power_factor_per_cm3": {"300 K": 2e+20, "600 K": 3e+20, "900 K": 4e+20}, "seebeck_coefficient_at_that_power_factor_microvolt_per_K": {"300 K": 105, "600 K": 151, "900 K": 166}, "gap_of_these_bands_eV": 1.92}, "structure": {"cell": {"a": 4.661, "b": 16.607, "c": 12.196}, "sites": [["Cs", "4c", 0, 0.2535, 0.25], ["La", "4a", 0, 0, 0], ["Cd", "4c", 0, 0.5397, 0.25], ["Te", "4c", 0, 0.9351, 0.25], ["Te", "8f", 0, 0.3706, 0.5549]], "relaxed_in": "r²SCAN+rVV10", "starting_structure": "a measured one from the Crystallography Open Database"}, "ground_state": {"method": "r²SCAN+rVV10", "program": "dft", "energy_above_hull_meV_per_atom": 0, "magnetic_order": "none"}, "notes_on_the_results": {"notes": ["The bands have a gap of 1.92 eV, against a gap of 2.14 eV without spin–orbit coupling. r²SCAN puts empty f bands too low and filled ones too high, so these results would be unreliable if the narrow f bands of La lay near a band edge, which this calculation doesn't tell.", "The sums count the calculated bands' states within 1.2 eV of the band edges, with BoltzTraP2's limit on the Fermi function's argument (fd._FD_XMAX) set to 60. For the second set, our script finds the mean squared velocity at each energy in bins of 0.005 meV, on up to eight randomly shifted k-meshes.", "BoltzTraP2 interpolated the bands from 441 k-points that symmetry leaves distinct, and misses further points near the edges by about 1 meV. The crystal's lattice planes lie up to 12.2 Å apart, so each k-point near a band edge was put on a line of 16 across the zone, at right angles to those planes. As a check, the sums were repeated with lines of half as many, and with a Fourier series that is smoother from one line to the next, each time with other random shifts. That changes the given tables of Seebeck coefficients and conductivities by 2% or less, with a coefficient's size taken as at least 86 μV/K and at most 500.", "The undoped values hang on the gap, and the coefficient above all on the assumption that electrons and holes have the same relaxation time. At 900 K they hold only for a perfect crystal, since a real one's defects can outnumber so few carriers. At 300 and 600 K so few carriers cross the gap that they aren't given."]}, "run_times": {"this_property": ["r²SCAN single point, 2 runs (12 atoms): 14 s (24 k-points) and 25 s (96 k-points) on 4 vCPUs (AMD EPYC).", "r²SCAN single point with band energies (12 atoms, 24 k-points, bands at 48 k-points): 11 s on 16 vCPUs (AMD EPYC).", "r²SCAN single point with band energies (12 atoms, 24 k-points, bands at 8 k-points): 17 s on 4 vCPUs (AMD EPYC).", "r²SCAN+SOC single point with band energies, 3 runs (12 atoms, 24 k-points): from 55 s (bands at 59 k-points) to 61 s (bands at 60 k-points) on 16 vCPUs (Intel Xeon), summing to 2.9 min.", "r²SCAN+SOC single point with band energies, 2 runs (12 atoms, 24 k-points, bands at 164 k-points): 1.9 to 3.0 min each on 16 vCPUs (Intel Xeon).", "BoltzTraP2, band interpolation and Boltzmann transport, 3 runs (12 atoms, 18 bands): from 13 s (441 irreducible k-points) to 15 s (235 irreducible k-points) on 4 vCPUs (AMD EPYC), summing to 43 s.", "Together these used 2.2 vCPU-hours."]}}